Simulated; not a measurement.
{"formula": "K2Cd3SnP4", "space_group": "Cm", "property": "band gap", "method": {"name": "HSE06, without phonons or spin–orbit coupling, but for the values that name the coupling", "program": "dft", "known_error": "In our tests on 27 semiconductors to which it gave under 1 eV, HSE06 missed the measured gap by 0.2 eV on average."}, "notes": ["The change that spin–orbit coupling makes to the gap is from HSE06 made self-consistent with it."], "caution": "Some of these results are doubtful; see the notes after them.", "structure": {"cell": {"a": 17.584, "b": 4.295, "c": 7.464, "beta": 115.13}, "sites": [["K", "2a", 0, 0, 0], ["K", "2a", 0.4972, 0, 0.5094], ["Cd", "2a", 0.1683, 0, 0.8271], ["Cd", "2a", 0.2992, 0, 0.6264], ["Cd", "2a", 0.6688, 0, 0.3557], ["Sn", "2a", 0.8097, 0, 0.1613], ["P", "2a", 0.1265, 0, 0.4632], ["P", "2a", 0.3589, 0, 0.0328], ["P", "2a", 0.6495, 0, 0.9918], ["P", "2a", 0.861, 0, 0.5338]], "relaxed_in": "r²SCAN+rVV10", "starting_structure": "a calculated one, made by putting other elements into a structure from the Materials Project or the Crystallography Open Database and relaxing it with the learned potential PET-OMat"}, "values": {"band_gap_eV": 0.14, "gap_type": "direct", "valence_top_at": "Γ", "conduction_bottom_at": "Γ", "least_direct_gap_eV": 0.14, "band_gap_with_spin_orbit_eV": 0.14, "least_direct_gap_with_spin_orbit_eV": 0.14}, "ground_state": {"method": "r²SCAN+rVV10", "program": "dft", "energy_above_hull_meV_per_atom": 0, "band_gap_eV": 0.0, "band_gap_with_spin_orbit_eV": 0.0, "magnetic_order": "none"}, "notes_on_the_results": {"notes": ["In so narrow a gap the coupling may have inverted the bands, which this calculation doesn't check.", "The remaining notes are on the crystal's structure and ground state.", "The ground state's bands, in r²SCAN+rVV10, touch or overlap only slightly, and that functional can close a real gap."]}, "run_times": {"this_property": ["HSE06 single point with band energies, 9 runs (10 atoms): from 12 s (16 k-points, bands at 6 k-points) to 62 s (80 k-points, bands at 6 k-points) on 16 vCPUs, summing to 3.9 min.", "HSE06+SOC single point with band energies, 3 runs (10 atoms, 36 k-points): from 2.1 min (bands at 2 k-points) to 5.5 min (bands at 5 k-points) on 16 vCPUs, summing to 10 min.", "Together these used 3.7 vCPU-hours."]}}